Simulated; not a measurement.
{"formula": "GaAs", "space_group": "F-43m", "property": "relaxed structure and ground state", "method": {"name": "SCAN", "program": "VASP 6.6.1", "in_general": "The crystal is relaxed with density functional theory in VASP, a plane-wave PAW code, using SCAN, a meta-GGA functional, with spin. DFT starts from a learned potential's guess (PET-MAD or PET-OMat) where that lies near the starting structure, and from the starting structure too where the guess goes far. A few collinear magnetic orders are tried wherever a moment survives, and the relaxation keeps the starting symmetry unless such an order lowers it. All this is at 0 K, for perfectly ordered crystals, without zero-point energy, spin–orbit coupling, a Hubbard U or long-range dispersion forces. VASP gives the energies, forces and stresses, and our own optimiser moves the atoms and the cell, with the stress corrected for the finite cutoff."}, "values": {"volume_Å3_per_atom": 22.67, "density_g_per_cm3": 5.3, "formation_energy_eV_per_atom": -0.38, "band_gap_eV": 0.71, "least_direct_gap_eV": 0.71, "magnetic_order": "none"}, "structure": {"cell": {"a": 5.661}, "sites": [["Ga", "4a", 0, 0, 0], ["As", "4c", 0.25, 0.25, 0.25]], "relaxed_in": "SCAN", "starting_structure": "a measured one from the Crystallography Open Database", "before_relaxation": {"space_group": "F-43m", "cell": {"a": 5.654}, "sites": [["Ga", "4a", 0, 0, 0], ["As", "4c", 0.25, 0.25, 0.25]]}}, "measured": ["Measured at an unlisted temperature: a = 5.654 Å (Wyckoff, Crystal Structures, volume 1, 1963; COD 9008845). The relaxed volume is 0.4% larger."], "notes_on_the_results": {"notes": ["Relaxed GaAs: space group F-43m, 2 atoms in the primitive cell, 22.67 Å³ per atom, 5.30 g/cm³", "Neighbours: Ga has 4 As at 2.45 Å [GaAs₄ tetrahedron]. As has 4 Ga at 2.45 Å.", "Formation energy: −0.380 eV per atom, from α-Ga (space group Cmce) and grey As (space group R-3m).", "Magnetism: no moments survive from a start with parallel spins.", "Band gap (SCAN): 0.71 eV, direct, at Γ."]}, "run_times": {"this_calculation": ["VASP, SCAN single point, 2 runs (2 atoms): 2.6 min (5×5×5 k-mesh, spin-polarised, light settings) and 3.7 min (432 k-points) on 4 vCPUs.", "The learned potential PET-OMat, finite-difference Hessian to precondition DFT's relaxation (2 atoms): 9 s on 4 vCPUs (AMD EPYC).", "VASP, SCAN relaxation (2 atoms, 6×6×6 k-mesh, 3 steps): 2.7 min on 4 vCPUs (Intel Xeon).", "VASP, SCAN single point with band energies (2 atoms, 432 k-points, bands at 98 k-points): 3.6 min on 4 vCPUs (Intel Xeon).", "Together these used 51 vCPU-minutes."]}}